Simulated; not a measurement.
{"formula": "LaMo2O7F", "space_group": "P2/c", "property": "band gap under pressure", "method": {"name": "r²SCAN, from cells of slightly less and more volume with the shape and atoms relaxed, at 0 K", "program": "dft", "known_error": "In our tests of r²SCAN on nine mostly stiff crystals without moments, the gap's dE/d ln V was on average 1.0 eV from the measured one and its dE/dP 7 meV per GPa, though a soft crystal's error per GPa can be many times that."}, "notes": ["The remaining notes are on the crystal's structure and ground state.", "In a wide-gap oxide of Ti, V, Nb, Ta, Mo or W, the gap in r²SCAN is typically 0 to 15% below the measured edge of absorption, by our tests."], "caution": "Some of these results are doubtful; see the notes after them.", "structure": {"cell": {"a": 4.573, "b": 6.913, "c": 11.458, "beta": 90.78}, "sites": [["La", "2e", 0, 0.1849, 0.25], ["Mo", "4g", 0.1067, 0.3465, 0.5965], ["O", "2e", 0, 0.5562, 0.25], ["O", "4g", 0.0033, 0.3578, 0.4375], ["O", "4g", 0.0199, 0.106, 0.6252], ["O", "4g", 0.4774, 0.3561, 0.6002], ["F", "2f", 0.5, 0.1943, 0.25]], "relaxed_in": "r²SCAN", "starting_structure": "a guess, made by putting other elements into another crystal's structure, and relaxing or resizing it with learned potentials"}, "values": {"gap_slope_with_pressure_meV_per_GPa": null, "gap_slope_with_log_volume_eV": null, "least_direct_gap_slope_with_log_volume_eV": null, "hydrostatic_bulk_modulus_GPa": null}, "ground_state": {"method": "r²SCAN", "program": "dft", "energy_above_hull_meV_per_atom": 30, "band_gap_eV": 3.55, "magnetic_order": "none"}, "notes_on_the_results": {"notes": ["Under pressure the structure rearranges, with atoms moving by up to 0.15 Å, so the numbers that follow may be far off, and don't count as results. With 2% less and more volume (steps of 0.02 in ln V), and the shape and atoms relaxed, the pressure changes by +1.08 and −1.21 GPa, which is a bulk modulus of 57.2 GPa. Each 1% of volume changes a by 0.57%, b by 0.27% and c by 0.16%, and the angles too. The r²SCAN gap changes by −8 meV when squeezed and by −1 meV when stretched. Those make no single slope. The squeezed side alone gives a dE/d ln V of 0.41 eV and the stretched side −0.05, and neither counts as a result. The least direct gap changes by −8 meV when squeezed and by −1 meV when stretched. Those make no single slope. The squeezed side alone gives a dE/d ln V of 0.41 eV and the stretched side −0.05, and neither counts as a result."]}, "run_times": {"this_property": ["r²SCAN relaxation in a fixed cell, 9 runs (22 atoms, 112 k-points): from 16 s (3 steps) to 36 s (7 steps) on 16 vCPUs (AMD EPYC), summing to 4.5 min.", "r²SCAN single point with band energies, 3 runs (22 atoms, 30 k-points, bands at 46 k-points): 8 to 9 s each on 16 vCPUs (AMD EPYC), summing to 26 s.", "Together these used 78 vCPU-minutes."]}}